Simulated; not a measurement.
{"formula": "SiSe2", "space_group": "P2_1/c", "property": "surface energy and band edges", "of": {"face": "(1 0 0)", "termination": "Se, with Se at 0.13 Å and Si at 0.84 Å beneath it as cut"}, "method": {"name": "r²SCAN+rVV10 on a slab, with HSE06 for the band edges that are marked so", "program": "dft", "known_error": "In our tests on ten faces, ionisation energies were on average 0.4 eV off in HSE06 and 0.8 in r²SCAN, and up to 1.1 and 1.7 too low (MgO), and seven faces' affinities 0.3 and 0.4 eV off on average, and up to 0.9 and 1.2; the surface energy is untested."}, "notes": ["Layers, chains or molecules can stay where the learned potential left them, with forces under the limit, so the outer atoms' moves are unsure.", "The cut breaks no bond between nearest neighbours.", "The slab is bare and stoichiometric. A learned potential (PET-OMat) chose its cut and starting positions, from which r²SCAN+rVV10 relaxed it, with its middle held. A reconstruction may have been missed.", "The remaining notes are on the crystal's structure and ground state.", "A crystal with this formula and space group has been made, but this one began from another, predicted structure, and needn't have the same arrangement of atoms.", "The gap in r²SCAN+rVV10 is typically 20 to 30% too narrow, by our tests."], "structure": {"cell": {"a": 6.453, "b": 8.231, "c": 6.161, "beta": 102.83}, "sites": [["Si", "4e", 0.1232, 0.1351, 0.1182], ["Se", "4e", 0.236, 0.6093, 0.509], ["Se", "4e", 0.2567, 0.1354, 0.4944]], "relaxed_in": "r²SCAN+rVV10", "starting_structure": "a guess, made by putting other elements into another crystal's structure, and relaxing or resizing it with learned potentials", "slab": {"atoms": 36, "thickness_A": 18.9, "surface_cell": {"a": 6.16, "b": 8.23, "gamma": 90.0}}}, "values": {"surface_energy_J_per_m2": 0.12, "cleavage_energy_meV_per_A2": 15.3, "ionisation_energy_eV": 6.08, "electron_affinity_eV": 3.56, "ionisation_energy_hse06_eV": 6.42, "electron_affinity_hse06_eV": 3.31, "gap_at_face_eV": 2.52, "tensile_surface_stress_averaged_over_directions_N_per_m": 0.0, "outer_atoms_move_out_from_slab_middle_A": {"Se": 0.03}}, "ground_state": {"method": "r²SCAN+rVV10", "program": "dft", "energy_above_hull_meV_per_atom": 0, "magnetic_order": "none"}, "run_times": {"this_property": ["The learned potential PET-OMat, first guess at the structure, which DFT may not use (12 atoms): 9 s on 4 vCPUs (AMD EPYC).", "The learned potential PET-OMat, screening and relaxations of candidate slabs (at most 128 atoms, 14 faces): 6.2 min on 16 vCPUs (AMD EPYC).", "r²SCAN+rVV10 relaxation in a fixed cell, 2 runs (6 k-points, cell with vacuum): 10 s (24 atoms, 5 steps) and 11 s (36 atoms, 2 steps) on 16 vCPUs (AMD EPYC).", "r²SCAN+rVV10 single point, 2 runs (12 k-points, cell with vacuum): 10 s (24 atoms) and 15 s (36 atoms) on 16 vCPUs (AMD EPYC).", "r²SCAN+rVV10 single point, 2 runs: 14 s (12 atoms, 48 k-points) and 22 s (24 atoms, 4 k-points, cell with vacuum) on 4 vCPUs (AMD EPYC).", "r²SCAN+rVV10 single point with band energies (36 atoms, 12 k-points, bands at 16 k-points, cell with vacuum): 32 s on 16 vCPUs (AMD EPYC).", "r²SCAN+rVV10 single point with band energies, 2 runs (12 atoms, bands at 1 k-point): 12 s (45 k-points) and 12 s (24 k-points) on 4 vCPUs (AMD EPYC).", "HSE06 single point with band energies (12 atoms, 45 k-points, bands at 4 k-points): 37 s on 16 vCPUs (AMD EPYC).", "HSE06 single point (24 atoms, 4 k-points, cell with vacuum): 25 s on 16 vCPUs (AMD EPYC).", "Together these used 2.3 vCPU-hours."]}}